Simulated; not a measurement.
{"formula": "CaSnSi4O10", "space_group": "P4/ncc", "property": "Bader charges", "method": {"name": "r²SCAN, with Bader's analysis of the density", "program": "our DFT code", "known_error": "In our tests on over 100 crystals, our DFT code's and VASP's mean charges of an element differed by 0.01 e in the median, and by about 0.3 e at most, in perchlorates, where our DFT code's match a calculation with all the electrons."}, "notes": ["Sites are numbered by element in the order of the structure's list, and are given only where an element's atoms differ by 0.05 e or more.", "A Bader charge is not an oxidation state: in a salt it's usually smaller, and in an alloy it also counts how the atoms share the space.", "Our own script averages the atoms' charges, and gives any maximum of the density on a bond between two like atoms of a non-metal or metalloid to those atoms.", "The values leave out spin–orbit coupling.", "The remaining notes are on the crystal's structure and ground state.", "The gap in r²SCAN is typically 20 to 30% too narrow, by our tests."], "structure": {"origin_choice": 2, "cell": {"a": 7.413, "c": 15.901}, "sites": [["Ca", "4b", 0.75, 0.25, 0], ["Sn", "4c", 0.25, 0.25, 0.0371], ["Si", "16g", 0.0035, 0.5876, 0.1529], ["O", "8f", 0.5543, 0.4457, 0.25], ["O", "16g", 0.0019, 0.1952, 0.8647], ["O", "16g", 0.0134, 0.6487, 0.4129]], "relaxed_in": "r²SCAN", "starting_structure": "a calculated one from the Materials Project"}, "values": {"mean_charges_e": {"Ca": 1.67, "Sn": 1.49, "Si": 3.35, "O": -1.66}, "charges_of_unlike_sites_e": {"O1": -1.7, "O2": -1.71, "O3": -1.58}, "mean_basin_volumes_Å3": {"Ca": 12.8, "Sn": 20.8, "Si": 2.7, "O": 17.1}}, "ground_state": {"method": "r²SCAN", "program": "our DFT code", "energy_above_hull_meV_per_atom": 56, "magnetic_order": "none"}, "run_times": {"this_property": ["Our DFT code, r²SCAN single point with Bader charges (64 atoms, 75 k-points): 24 s on 16 vCPUs (AMD EPYC)."]}}